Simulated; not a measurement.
{"material": "amorphous HfSiO₄", "defect": "W in place of Hf", "method": "These results are calculated by density functional theory, in the hybrid HSE06 unless a key names another functional. The film is modelled by 6 periodic cells, with no surface, which were chosen from 8 for a low energy, a wide gap and few dangling bonds. First the learned potential PET-MAD-S 1.6 quenched them from the melt at about 70 K/ps, with springs to keep hot anions from pairing. r²SCAN then aged each by keeping whichever of over 100 local disturbances lowered it, and r²SCAN+rVV10 relaxed it to zero stress. Plain r²SCAN then relaxed its atoms once more. Each site is a random Hf atom of a cell. The film only relaxes about the defect, and isn't melted or annealed with it, so an impurity that was there during growth may be bonded otherwise. Our plane-wave PAW DFT code relaxed each charge at fixed volume and spin, first in r²SCAN (500 eV) from distorted starts and from the neighbouring charges' structures, and then in HSE06 (450 eV) from the best of those, at Γ. Spin–orbit coupling and zero-point motion are left out. Charged cells have Kumagai and Oba's correction, and vertical levels that of Gake et al., both in our own code, with the film's dielectric constants from perturbation theory in r²SCAN, at Γ in one to three of its cells.", "known_error": "In our tests, mostly on vacancies, H and main-group guests in oxides and nitrides, a site's thermodynamic level in HSE06 moved by 0.05 eV in VASP at the same structures (root mean square), by 0.2 in a cell four times as large, and by 0.2 with 60% more starts, which moved a mean of six sites by 0.1. Most hardly moved, and a few by 1 eV or more. Those starts moved HSE06's vertical levels by 0.4 eV, and formation energies in both HSE06 and r²SCAN by 0.2, apart from two sites in Si₃N₄. Where we compared them, HSE06's gaps of such cells lay from about 1.5 eV under measured ones (SiO₂ and AlN) to about 1 over (Nb₂O₅), so whether a level near an edge is in a real film's gap isn't settled.", "check_against_measurements": "In HSE06, eleven vertical levels in amorphous oxides were 0.9 eV from measured absorption, photoemission and detrapping energies (root mean square), which misses our bar of 0.6, though an absorption also has the attraction that these leave out. The error in a change was 1.2 eV, against 2.1 for predicting none. HSE06's thermodynamic levels in two silicate glasses failed against redox potentials in melts: under 80% of pairs were in order, and changes were worse than predicting none. A melt compensates each charge and these cells don't, and the errors follow the defect's charge, by about 1 eV for each unit.", "definitions": "A level is the Fermi level at which two relaxed charges are equal in energy, whatever barrier lies between them. A vertical level keeps the atoms of its first charge, and has no attraction between electron and hole. Each method's edges are its own highest filled and lowest empty levels of the same cell with nothing added. They can be tail states, and they and the film's own traps can lie on the miscoordinated atoms that a fast quench leaves. U is the level at which a charge gains an electron less that at which it loses one. It is given only at sites where every carrier is on or beside the defect, and the spin on the W changes in both steps with no bond between anions made or broken, so its mean needn't be the difference of the mean levels. A carrier counts as spread if under about half of it lies in a sphere of 15 atoms' volume. So small a cell can't hold a shallow, hydrogen-like state. A state with no unpaired electron is spin-restricted. Each method has its own state of each charge, which is the lowest that it found, except that one with a spread carrier has to be 0.7 eV lower to count, and one with a carrier trapped elsewhere 0.5 eV. Charges that weren't tried can be lower, as the film itself can trap further carriers. A bond is any contact within 0.45 Å of the covalent radii's sum that no third atom bridges at over 80°. Formation energies have the Fermi level at the method's own valence edge, and exchange atoms with bcc W and hcp Hf. They leave out what the glass itself gained, where undoing the defect shows a gain. If the W held all the change, its formal valence would be the charge plus 4. An atom's spin or share is that in its Voronoi cell.", "charges_tried": ["+2", "+1", "0", "−1"], "site": "6 of 6", "place_angstrom": [7.0, 9.18, 3.42], "bonds_of_the_Hf_that_was_there_in_r2scan": "O at 1.93, O at 2.00, O at 2.05, O at 2.10, O at 2.19, O at 2.32 Å", "the_host_cells_atoms_by_number_of_bonds_in_r2scan": {"Hf": {"5": 3, "6": 12, "7": 3}, "O": {"2": 36, "3": 36}, "Si": {"4": 18}}, "structure_before_relaxing_made_from_the_r2scan_host": {"lattice_angstrom": [[11.503, -0.005, 0.246], [-0.005, 11.708, -0.087], [0.246, -0.087, 11.244]], "positions_angstrom": {"Hf1": [4.73, 9.12, 5.4], "Hf2": [11.22, 11.03, 1.56], "Hf3": [3.26, 10.63, 8.06], "Hf4": [6.1, 2.56, 10.02], "Hf5": [11.15, 4.14, 5.41], "Hf6": [0.31, 0.24, 9.45], "Hf7": [7.96, 3.81, 1.02], "Hf8": [5.01, 0.48, 4.88], "Hf9": [8.44, 10.36, 5.98], "Hf10": [10.75, 2.57, 1.66], "Hf11": [3.76, 6.9, 3.51], "Hf12": [0.2, 5.58, 2.58], "Hf13": [6.19, 4.19, 4.73], "Hf14": [1.15, 3.53, 7.86], "Hf15": [9.31, 4.44, 9.1], "Hf16": [8.78, 1.14, 3.91], "Hf17": [2.84, 3.65, 4.81], "O18": [5.08, 11.12, 8.54], "O19": [7.39, 2.62, 5.31], "O20": [8.07, 10.08, 10.47], "O21": [9.92, 3.2, 11.4], "O22": [4.56, 1.51, 2.3], "O23": [4.51, 2.45, 4.93], "O24": [8.38, 10.76, 4.04], "O25": [1.13, 10.72, 4.95], "O26": [1.14, 11.14, 7.56], "O27": [5.47, 7.88, 3.83], "O28": [8.85, 7.53, 6.06], "O29": [4.18, 7.17, 1.52], "O30": [2.45, 2.82, 10.64], "O31": [10.13, 10.99, 9.15], "O32": [10.37, 10.15, 6.42], "O33": [10.85, 6.95, 7.58], "O34": [1.98, 6.53, 2.33], "O35": [0.61, 4.25, 0.92], "O36": [5.68, 4.45, 6.58], "O37": [0.27, 2.0, 8.65], "O38": [9.81, 2.66, 5.28], "O39": [4.0, 8.75, 7.37], "O40": [4.64, 1.43, 10.72], "O41": [2.02, 6.72, 7.61], "O42": [6.63, 2.12, 0.71], "O43": [2.31, 2.56, 3.18], "O44": [0.53, 8.11, 9.31], "O45": [8.84, 2.58, 2.45], "O46": [6.76, 9.24, 5.72], "O47": [8.51, 5.93, 8.13], "O48": [2.34, 0.88, 1.07], "O49": [6.34, 3.58, 2.67], "O50": [1.36, 5.11, 4.4], "O51": [9.48, 10.23, 1.32], "O52": [10.56, 0.79, 2.93], "O53": [6.78, 1.02, 3.3], "O54": [6.97, 9.44, 1.51], "O55": [10.72, 6.71, 1.57], "O56": [3.85, 10.98, 6.02], "O57": [3.78, 7.14, 5.62], "O58": [7.65, 5.52, 4.67], "O59": [10.01, 5.72, 10.44], "O60": [7.64, 3.94, 10.27], "O61": [2.98, 5.41, 11.24], "O62": [4.44, 6.16, 8.07], "O63": [8.8, 0.68, 6.1], "O64": [1.87, 8.01, 0.22], "O65": [6.29, 0.24, 6.39], "O66": [1.07, 8.8, 6.71], "O67": [2.98, 0.01, 3.55], "O68": [2.47, 0.39, 9.62], "O69": [3.12, 4.03, 7.05], "O70": [11.27, 0.98, 0.4], "O71": [0.74, 10.19, 10.8], "O72": [3.01, 9.03, 3.99], "O73": [6.84, 1.36, 8.74], "O74": [4.89, 3.74, 9.03], "O75": [7.73, 10.74, 7.99], "O76": [4.26, 5.01, 4.05], "O77": [1.16, 2.95, 5.82], "O78": [8.34, 5.67, 1.42], "O79": [8.46, 7.83, 3.58], "O80": [10.28, 5.95, 4.47], "O81": [1.17, 4.69, 9.47], "O82": [10.96, 4.36, 7.49], "O83": [5.42, 10.47, 3.91], "O84": [8.8, 7.98, 0.19], "O85": [8.98, 8.61, 8.41], "O86": [11.08, 3.72, 3.33], "O87": [8.7, 2.96, 7.78], "O88": [1.09, 10.15, 2.43], "O89": [2.82, 9.36, 9.46], "Si90": [2.98, 1.28, 2.51], "Si91": [8.6, 2.3, 6.36], "Si92": [3.53, 7.18, 7.22], "Si93": [1.56, 8.88, 10.3], "Si94": [0.46, 10.25, 6.33], "Si95": [6.07, 2.03, 2.23], "Si96": [6.41, 0.03, 7.99], "Si97": [2.75, 6.85, 0.89], "Si98": [9.26, 7.24, 7.6], "Si99": [3.07, 1.34, 10.81], "Si100": [0.71, 7.64, 7.78], "Si101": [1.84, 4.31, 10.87], "Si102": [9.43, 6.55, 0.59], "Si103": [4.55, 4.57, 7.71], "Si104": [8.79, 6.67, 4.64], "Si105": [8.82, 10.08, 9.07], "Si106": [8.27, 9.43, 0.6], "Si107": [2.06, 10.32, 3.7], "W108": [7.0, 9.18, 3.42]}}, "gap_in_hse06_ev": 5.85, "gap_in_r2scan_ev": 4.68, "levels": [{"charges": "+2/+1", "above_valence_edge_in_hse06_ev": 2.87, "below_conduction_edge_in_hse06_ev": 2.98, "above_valence_edge_in_r2scan_ev": 2.22}, {"charges": "+1/0", "above_valence_edge_in_hse06_ev": 3.67, "below_conduction_edge_in_hse06_ev": 2.18, "above_valence_edge_in_r2scan_ev": 2.95}, {"charges": "0/−1", "above_valence_edge_in_hse06_ev": 4.74, "below_conduction_edge_in_hse06_ev": 1.12, "above_valence_edge_in_r2scan_ev": 3.77}], "vertical_levels": [{"from_charge": "+2", "to_charge": "+1", "above_valence_edge_in_hse06_ev": 4.01, "below_conduction_edge_in_hse06_ev": 1.84}, {"from_charge": "+1", "to_charge": "+2", "above_valence_edge_in_hse06_ev": 1.65, "below_conduction_edge_in_hse06_ev": 4.21}, {"from_charge": "+1", "to_charge": "0", "above_valence_edge_in_hse06_ev": 4.74, "below_conduction_edge_in_hse06_ev": 1.12}, {"from_charge": "0", "to_charge": "+1", "above_valence_edge_in_hse06_ev": 2.56, "below_conduction_edge_in_hse06_ev": 3.29}, {"from_charge": "0", "to_charge": "−1", "above_valence_edge_in_hse06_ev": 5.89, "below_conduction_edge_in_hse06_ev": -0.03, "notes_on_hse06": ["Here it lies within the conduction band."]}, {"from_charge": "−1", "to_charge": "0", "above_valence_edge_in_hse06_ev": 3.55, "below_conduction_edge_in_hse06_ev": 2.31}], "u_by_charge_in_hse06_ev": {"+1": 0.8, "0": 1.06}, "states_in_hse06": [{"charge": "+2", "unpaired_electrons": 0, "lowest_of_the_charges_tried_at_fermi_levels": "below 2.87 eV", "formation_energy_in_r2scan_ev": 0.87, "correction_included_in_hse06_ev": 0.56, "bonds_of_the_added_W": "O at 1.81, O at 1.86, O at 1.86, O at 1.92, O at 2.01, O at 2.06 Å", "unpaired_electrons_tried_in_either_method": [0], "starts": {"HSE06": 1, "r²SCAN": 7}, "largest_force_ev_per_angstrom": 0.007, "relaxed_positions_of_atoms_that_moved_over_0.15_angstrom": {"O24": [8.27, 10.63, 4.05], "O27": [5.58, 7.95, 3.72], "O41": [1.99, 6.68, 7.44], "O44": [0.69, 8.1, 9.27], "O54": [7.12, 9.45, 1.78], "O65": [6.38, 0.09, 6.33], "O73": [6.77, 1.43, 8.61], "O79": [8.3, 7.88, 3.69], "W108": [6.96, 9.17, 3.57]}}, {"charge": "+1", "unpaired_electrons": 1, "carriers": "on or beside the defect", "lowest_of_the_charges_tried_at_fermi_levels": "above 2.87 eV and below 3.67 eV", "formation_energy_in_r2scan_ev": 3.1, "correction_included_in_hse06_ev": 0.11, "bonds_of_the_added_W": "O at 1.87, O at 1.88, O at 1.95, O at 1.98, O at 2.07, O at 2.09 Å", "atoms_with_most_spin": [{"atom": "W108", "spin": 0.66}], "unpaired_electrons_tried_in_either_method": [1], "starts": {"HSE06": 1, "r²SCAN": 6}, "largest_force_ev_per_angstrom": 0.024, "relaxed_positions_of_atoms_that_moved_over_0.15_angstrom": {"O54": [7.09, 9.41, 1.76], "O79": [8.32, 7.85, 3.69], "W108": [7.03, 9.2, 3.63]}}, {"charge": "0", "unpaired_electrons": 2, "carriers": "on or beside the defect", "lowest_of_the_charges_tried_at_fermi_levels": "above 3.67 eV and below 4.74 eV", "formation_energy_in_r2scan_ev": 6.05, "bonds_of_the_added_W": "O at 1.90, O at 1.96, O at 2.03, O at 2.04, O at 2.10, O at 2.19 Å", "atoms_with_most_spin": [{"atom": "W108", "spin": 1.35}], "other_minima": [{"uncorrected_energy_over_this_in_hse06_ev": 0.15, "unpaired_electrons": 0}], "unpaired_electrons_tried_in_either_method": [0, 2], "starts": {"HSE06": 4, "r²SCAN": 13}, "largest_force_ev_per_angstrom": 0.03, "relaxed_positions_of_atoms_that_moved_over_0.15_angstrom": {"O54": [7.02, 9.46, 1.73], "O79": [8.47, 7.9, 3.72], "W108": [7.02, 9.22, 3.61]}}, {"charge": "−1", "unpaired_electrons": 1, "carriers": "on or beside the defect", "lowest_of_the_charges_tried_at_fermi_levels": "above 4.74 eV", "formation_energy_in_r2scan_ev": 9.82, "correction_included_in_hse06_ev": 0.25, "bonds_of_the_added_W": "O at 1.95, O at 1.96, O at 2.05, O at 2.10, O at 2.14, O at 2.18 Å", "atoms_with_most_spin": [{"atom": "W108", "spin": 0.72}], "other_minima": [{"uncorrected_energy_over_this_in_hse06_ev": 0.08, "unpaired_electrons": 1}, {"uncorrected_energy_over_this_in_hse06_ev": 0.11, "unpaired_electrons": 3}], "unpaired_electrons_tried_in_either_method": [1, 3], "starts": {"HSE06": 3, "r²SCAN": 14}, "largest_force_ev_per_angstrom": 0.031, "relaxed_positions_of_atoms_that_moved_over_0.15_angstrom": {"O19": [7.25, 2.69, 5.51], "O24": [8.56, 10.88, 3.9], "O26": [1.13, 10.97, 7.58], "O28": [8.83, 7.42, 6.2], "O31": [10.11, 10.89, 9.26], "O33": [10.78, 6.86, 7.79], "O36": [5.59, 4.61, 6.55], "O38": [9.7, 2.8, 5.24], "O39": [3.83, 8.76, 7.3], "O44": [0.66, 8.2, 9.24], "O46": [6.69, 9.18, 5.87], "O47": [8.45, 5.83, 8.25], "O52": [10.69, 0.88, 2.89], "O54": [7.09, 9.57, 1.84], "O65": [6.41, 0.14, 6.42], "O66": [0.87, 8.67, 6.57], "O79": [8.49, 7.88, 3.75], "O84": [8.69, 8.0, 0.39], "O85": [8.93, 8.51, 8.6], "O89": [2.97, 9.42, 9.56], "Si98": [9.19, 7.16, 7.75], "Si106": [8.26, 9.49, 0.78], "W108": [7.1, 9.26, 3.77]}}]}